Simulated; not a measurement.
{"formula": "HoPd2Ge", "space_group": "Pnma", "property": "plasma frequency and Fermi velocity", "method": {"name": "r²SCAN", "program": "Our DFT code and BoltzTraP2 26.3.1", "known_error": "In our tests on 28 metals, its plasma frequencies missed the measured ones by 13% in the median and were mostly too high, most of all in the magnets Fe and FeSn, at 1.7 and 2.6 times the measured."}, "notes": ["BoltzTraP2 interpolated the bands from 880 irreducible k-points. The sums over the Fermi surface are at 300 K, without spin–orbit coupling. The plasma frequency is Drude's, unscreened. All electrons are taken to have one mean free path λ, which isn't calculated. Correlations that make electrons heavier are left out.", "The remaining notes are on the crystal's structure and ground state.", "Ho is calculated as trivalent, with its 4f electrons held in the core, so their moment and levels are left out. Its PAW file is pslibrary's, regenerated with an added f projector that was set by agreement with VASP."], "structure": {"cell": {"a": 7.316, "b": 7.07, "c": 5.557}, "sites": [["Ho", "4c", 0.028, 0.25, 0.1466], ["Pd", "8d", 0.1828, 0.0513, 0.5859], ["Ge", "4c", 0.3797, 0.25, 0.8553]], "relaxed_in": "r²SCAN", "starting_structure": "a calculated one from the Materials Project"}, "values": {"plasma_frequency_eV": 2.37, "rms_fermi_velocity_1e5_m_per_s": 3.6, "resistivity_times_mean_free_path_1e-16_ohm_m2": 34.2, "lowest_plasma_frequency_eV": 1.99, "highest_plasma_frequency_eV": 2.81, "resistivity_times_mean_free_path_along_best_axis_1e-16_ohm_m2": 24.8, "resistivity_times_mean_free_path_along_worst_axis_1e-16_ohm_m2": 47.7}, "ground_state": {"method": "r²SCAN", "program": "our DFT code", "energy_above_hull_meV_per_atom": 0, "magnetic_order_without_4f_moments": "none"}, "notes_on_the_results": {"notes": ["The plasma frequency is 2.81 eV along b, 2.22 along a and 1.99 along c, with a root mean square of 2.37. On their own k-mesh, these sums have 0.30 states per eV and atom at the Fermi level.", "The resistivity times λ is 24.8 × 10⁻¹⁶ Ω m² along b, 38.0 along a and 47.7 along c, with a harmonic mean of 34.2."]}, "run_times": {"this_property": ["Our DFT code, r²SCAN single point with band energies, 8 runs (16 atoms, 160 k-points): from 18 s (bands at 140 k-points) to 44 s (bands at 320 k-points) on 16 vCPUs (AMD EPYC), summing to 4.3 min.", "BoltzTraP2, band interpolation and Boltzmann transport, 4 runs (16 atoms): from 3 s (7 bands, 60 irreducible k-points) to 5 s (8 bands, 880 irreducible k-points) on 4 vCPUs (Intel Xeon), summing to 14 s.", "Together these used 70 vCPU-minutes."]}}